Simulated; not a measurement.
{"formula": "La2NiPtO6", "space_group": "P2_1/c", "property": "dielectric response", "method": {"name": "r²SCAN+U (U = 2.4 eV on Ni) finite displacements for the vibrations and the Born charges, by forces and Berry phases, and HSE06 perturbation theory for the electronic permittivity, at 0 K, in its magnetic order", "program": "dft", "known_error": "In our tests of this method on magnetic insulators in which HSE06 gave a value, most of them with a U, the electronic permittivity was typically 5% from the measured one (12 crystals, whose mean errors reached 10%), and the static one typically 7% (15, many measured at room temperature, whose mean errors reached 21%)."}, "notes": ["The indices and the reflectance, at normal incidence, hold well below the gap and above the vibrations, and the polarisability is by Clausius and Mossotti's relation. A single permittivity is a mean over directions, and the single index and the reflectance follow from the mean electronic permittivity. The principal indices are listed lowest first, and the birefringence is their spread.", "Tensors have x along a and y in the plane of a and b, and a Born tensor is that of the atom at its site's listed position, with a row for each direction of the field. An element's sites are numbered in the structure's order.", "The listed frequencies are harmonic, at Γ and transverse, with each degenerate set given once. Stability away from Γ wasn't calculated.", "The values leave out spin–orbit coupling.", "The remaining notes are on the crystal's structure and ground state.", "In our tests on oxides of divalent Mn or Ni, the gap in r²SCAN with a U was mostly too narrow, by up to 1.8 eV.", "With spin–orbit coupling a gap in r²SCAN+U is usually too narrow, so it needn't be nearer the real one than the gap without.", "r²SCAN+U can choose the wrong magnetic order, or give one to a crystal that really has none."], "caution": "Some of these results are doubtful; see the notes after them.", "values": {"static_permittivity": 18.1, "electronic_permittivity": 5.34, "ionic_permittivity": 12.8, "refractive_index": 2.31, "principal_refractive_indices": [2.293, 2.316, 2.322], "birefringence": 0.028, "reflectance_below_the_gap": 0.157, "electronic_polarisability_Å3_per_formula_unit": 17.6, "static_permittivity_tensor": [[18.3, 0, 0.1], [0, 18.0, 0], [0.1, 0, 18.0]], "electronic_permittivity_tensor": [[5.37, 0, 0.05], [0, 5.36, 0], [0.05, 0, 5.28]], "born_charges_e": [{"site": "La", "mean": 4.34, "tensor": [[4.49, 0.33, 0.24], [0.25, 4.33, 0.04], [-0.16, 0.3, 4.2]]}, {"site": "Ni", "mean": 2.5, "tensor": [[2.44, 0.25, -0.38], [-0.24, 2.57, 0.09], [0.32, 0.16, 2.48]]}, {"site": "Pt", "mean": 2.55, "tensor": [[2.55, 0.21, 0.3], [-0.08, 2.52, -0.05], [-0.14, -0.04, 2.59]]}, {"site": "O1", "mean": -2.28, "tensor": [[-2.66, 0.45, -0.16], [0.55, -2.28, 0.11], [-0.16, -0.01, -1.91]]}, {"site": "O2", "mean": -2.29, "tensor": [[-2.17, -0.59, -0.32], [-0.47, -2.82, -0.45], [-0.21, -0.3, -1.87]]}, {"site": "O3", "mean": -2.3, "tensor": [[-2.15, 0.28, 0.28], [0.29, -1.77, 0.14], [0.44, 0.13, -2.97]]}], "infrared_active_frequencies_cm-1": [79, 117, 119, 132, 134, 137, 144, 147, 155, 213, 225, 230, 233, 238, 248, 266, 278, 279, 281, 320, 328, 393, 407, 409, 416, 452, 454, 540, 541, 555, 556, 557, 576], "permittivity_that_each_adds": [0.01, 0.45, 0.15, 0.63, 0.9, 2.43, 1.4, 1.07, 0.03, 0.09, 0.22, 0.36, 0.32, 0.0, 0.25, 0.0, 0.36, 0.41, 0.0, 1.02, 0.02, 0.0, 0.0, 0.45, 0.73, 0.03, 0.07, 0.0, 0.5, 0.37, 0.0, 0.44, 0.03], "other_optical_frequencies_cm-1": [88, 95, 136, 139, 154, 158, 182, 199, 212, 239, 258, 313, 328, 359, 380, 384, 390, 453, 580, 580, 587, 613, 633, 635], "highest_polar_longitudinal_frequency_cm-1": 653}, "structure": {"cell": {"a": 5.572, "b": 5.669, "c": 9.666, "beta": 125.1}, "sites": [["La", "4e", 0.2387, 0.0488, 0.7495], ["Ni", "2a", 0, 0, 0], ["Pt", "2d", 0.5, 0, 0.5], ["O", "4e", 0.1616, 0.2046, 0.4539], ["O", "4e", 0.2508, 0.7092, 0.4533], ["O", "4e", 0.3386, 0.02, 0.2516]], "relaxed_in": "r²SCAN+U (U = 2.4 eV on Ni)", "starting_structure": "a calculated one from the Open Quantum Materials Database"}, "ground_state": {"method": "r²SCAN+U", "program": "dft", "energy_above_hull_meV_per_atom": 0, "magnetic_order": "antiferromagnetic"}, "notes_on_the_results": {"notes": ["Perturbation theory here doesn't take r²SCAN with spin, so the electronic permittivity is HSE06's, on the same structure. The field's k-mesh was a little too coarse. So HSE06's response is corrected by half of the change that PBEsol+U shows from that mesh to a converged one, since HSE06's electronic permittivity changed by about that share in our tests. Uncorrected, the mean electronic permittivity is 5.30.", "Of the 12.8 that the ions add to the mean permittivity, 2.43 comes from the vibration at 137 cm⁻¹ (kinetic energy 54% La and 33% Pt), 1.40 from that at 144 cm⁻¹ (53% La, 21% Pt and 16% Ni) and 1.07 from that at 147 cm⁻¹ (49% La, 28% Pt and 18% Ni). The lowest vibration that adds 0.1 or more is at 117 cm⁻¹ (62% La and 29% Pt), and adds 0.45. The polar vibrations' mean frequency, weighted by what each adds and taken over inverse squares, is 172 cm⁻¹.", "The lowest optical vibration's kinetic energy is 77% La and 14% Pt, and the highest one's 100% O.", "The structure's symmetry forbids piezoelectricity.", "For comparison, the crystal was relaxed again and calculated wholly in PBEsol, with a U of 6.2 eV on Ni. Its volume there is 1.4% smaller. That gives a mean electronic permittivity of 6.35 and a static one of 19.1, with the lowest vibration at 77 cm⁻¹. That relaxation, and any run in PBEsol with phonons or Berry phases, count in this record's times, but not in its values.", "The remaining notes are on the crystal's structure and ground state.", "The ground state's band edges weren't searched for again with spin–orbit coupling, so its gap with that may be too wide."]}, "run_times": {"this_property": ["r²SCAN+U finite-difference Γ-point phonons with their ground state (40 atoms, 32 k-points, spin-polarised): 99 min on 16 vCPUs (Intel Xeon).", "r²SCAN+U single point with Berry-phase polarisation, 31 runs (40 atoms, 45 k-points, spin-polarised): 3.0 to 11 min each on 16 vCPUs, summing to 3.7 h.", "HSE06 single point (40 atoms, 12 k-points, spin-polarised): 1.8 min on 16 vCPUs (AMD EPYC).", "HSE06 DFPT permittivity and Born charges with their ground state (40 atoms, 12 k-points, spin-polarised): 50 min on 32 vCPUs (AMD EPYC).", "PBEsol+U single point (40 atoms, 16 k-points, spin-polarised): 50 s on 4 vCPUs (AMD EPYC).", "PBEsol+U single point, 2 runs (40 atoms, 80 k-points, spin-polarised): 36 s each on 16 vCPUs (AMD EPYC).", "PBEsol+U single point with band energies, 6 runs (40 atoms, 80 k-points, spin-polarised): from 37 s (bands at 17 k-points) to 76 s (bands at 38 k-points) on 16 vCPUs, summing to 5.7 min.", "PBEsol+U DFPT permittivity and Born charges with their ground state (40 atoms, 12 k-points, spin-polarised): 11 min on 16 vCPUs (Intel Xeon).", "PBEsol+U DFPT permittivity and Born charges with their ground state (40 atoms, 32 k-points, 128-point k-mesh for the field's response in a reduced basis, spin-polarised): 11 min on 32 vCPUs (AMD EPYC).", "PBEsol+U relaxation (40 atoms, 16 k-points, spin-polarised, 5 steps): 29 s on 16 vCPUs (Intel Xeon).", "PBEsol+U DFPT Γ-point phonons, permittivity and Born charges with their ground state (40 atoms, 32 k-points, 128-point k-mesh for the field's response in a reduced basis, spin-polarised): 82 min on 32 vCPUs (AMD EPYC).", "Together these used 167 vCPU-hours."]}}